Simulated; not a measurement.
{"formula": "MnTiSb2O8", "space_group": "Cmmm", "property": "infrared spectrum", "method": {"name": "r²SCAN+U (U = 1.7 eV on Mn and 1.4 eV on Ti), from the harmonic vibrations at Γ and the Born charges, with those charges from Berry phases, and with the electronic permittivity in HSE06", "program": "dft", "known_error": "In our tests of r²SCAN on 200 measured infrared and Raman lines of 41 crystals, half of the frequencies were within 1.6% and nine in ten within 7%, soft ones worst, but no intensity was compared with a measurement; none of those tests was on a magnet."}, "notes": ["In our tests HSE06's electronic permittivity was 5% below the measured one in MnO, and 7 to 25% below PBEsol+U's in four oxides.", "By symmetry, the optical modes are 5Ag + 3B1g + 3B2g + 4B3g, seen in Raman spectra alone; 6B1u + 5B2u + 6B3u, seen in infrared spectra alone; and Au, seen in neither.", "Only a few kinds of bond are examined in naming a mode's motion, so it may also stretch others.", "The magnetic order has less symmetry than the atoms, and the modes are averaged over its domains, so any splitting that it causes is left out.", "The lines are at their harmonic, transverse frequencies. Stability away from Γ wasn't calculated. Intensities are areas, averaged over directions and for a mole of the formula as it's written. A relative one has the largest as 100, and is null where symmetry forbids the line. Brackets give the direction of the field that is absorbed. Only the main shares of the kinetic energy are given.", "The values leave out spin–orbit coupling.", "The remaining notes are on the crystal's structure and ground state.", "In our tests on oxides of divalent Mn or Ni, the gap in r²SCAN with a U was mostly too narrow, by up to 1.8 eV.", "r²SCAN+U can choose the wrong magnetic order, or give one to a crystal that really has none."], "caution": "Some of these results are doubtful; see the notes after them.", "structure": {"cell": {"a": 6.527, "b": 6.781, "c": 6.213}, "sites": [["Mn", "2a", 0, 0, 0], ["Ti", "2d", 0, 0, 0.5], ["Sb", "4l", 0, 0.5, 0.2507], ["O", "4i", 0, 0.3141, 0], ["O", "4j", 0, 0.3044, 0.5], ["O", "8o", 0.2008, 0, 0.2716]], "relaxed_in": "r²SCAN+U (U = 1.7 eV on Mn and 1.4 eV on Ti)", "starting_structure": "a calculated one from the Alexandria database"}, "values": {"infrared_active_lines": 17, "strongest_line_cm-1": 375, "its_intensity_km_per_mol": 3067, "total_intensity_km_per_mol": 13392, "highest_polar_longitudinal_frequency_cm-1": 831, "lines": [{"frequency_cm-1": 129, "symmetry": "B1g", "relative_intensity": null, "raman_active": true, "kinetic_energy": "O 100%"}, {"frequency_cm-1": 144, "symmetry": "B3g", "relative_intensity": null, "raman_active": true, "kinetic_energy": "Sb 96%"}, {"frequency_cm-1": 153, "symmetry": "B3u (∥ a)", "relative_intensity": 0, "raman_active": false, "kinetic_energy": "Mn 78%"}, {"frequency_cm-1": 168, "symmetry": "B1u (∥ c)", "relative_intensity": 0, "raman_active": false, "kinetic_energy": "Mn 42%, Sb 32%, Ti 17%"}, {"frequency_cm-1": 194, "symmetry": "B2u (∥ b)", "relative_intensity": 12, "raman_active": false, "kinetic_energy": "Ti 53%, Mn 44%"}, {"frequency_cm-1": 200, "symmetry": "B2g", "relative_intensity": null, "raman_active": true, "kinetic_energy": "Sb 88%"}, {"frequency_cm-1": 219, "symmetry": "B2u (∥ b)", "relative_intensity": 52, "raman_active": false, "kinetic_energy": "O 54%, Mn 32%"}, {"frequency_cm-1": 255, "symmetry": "B3u (∥ a)", "relative_intensity": 48, "raman_active": false, "kinetic_energy": "O 78%, Ti 17%"}, {"frequency_cm-1": 278, "symmetry": "B3g", "relative_intensity": null, "raman_active": true, "kinetic_energy": "O 100%"}, {"frequency_cm-1": 286, "symmetry": "Au", "relative_intensity": null, "raman_active": false, "kinetic_energy": "O 100%"}, {"frequency_cm-1": 292, "symmetry": "B1g", "relative_intensity": null, "raman_active": true, "kinetic_energy": "O 100%"}, {"frequency_cm-1": 298, "symmetry": "B2u (∥ b)", "relative_intensity": 0, "raman_active": false, "kinetic_energy": "Sb 34%, O 32%, Ti 22%"}, {"frequency_cm-1": 309, "symmetry": "B3u (∥ a)", "relative_intensity": 21, "raman_active": false, "kinetic_energy": "O 86%"}, {"frequency_cm-1": 326, "symmetry": "B1u (∥ c)", "relative_intensity": 13, "raman_active": false, "kinetic_energy": "Mn 45%, Ti 30%, O 22%"}, {"frequency_cm-1": 335, "symmetry": "Ag", "relative_intensity": null, "raman_active": true, "kinetic_energy": "Sb 92%"}, {"frequency_cm-1": 375, "symmetry": "B1u (∥ c)", "relative_intensity": 100, "raman_active": false, "kinetic_energy": "O 65%, Ti 31%", "motion": "stretches Ti–O"}, {"frequency_cm-1": 385, "symmetry": "B3u (∥ a)", "relative_intensity": 3, "raman_active": false, "kinetic_energy": "Ti 39%, Sb 30%, O 26%"}, {"frequency_cm-1": 393, "symmetry": "B2g", "relative_intensity": null, "raman_active": true, "kinetic_energy": "O 94%"}, {"frequency_cm-1": 416, "symmetry": "B1g", "relative_intensity": null, "raman_active": true, "kinetic_energy": "O 100%"}, {"frequency_cm-1": 472, "symmetry": "B3u (∥ a)", "relative_intensity": 5, "raman_active": false, "kinetic_energy": "O 83%", "motion": "stretches Ti–O"}, {"frequency_cm-1": 475, "symmetry": "B3g", "relative_intensity": null, "raman_active": true, "kinetic_energy": "O 100%", "motion": "stretches Sb–O"}, {"frequency_cm-1": 499, "symmetry": "B2u (∥ b)", "relative_intensity": 14, "raman_active": false, "kinetic_energy": "O 97%", "motion": "stretches Sb–O and Ti–O"}, {"frequency_cm-1": 517, "symmetry": "B1u (∥ c)", "relative_intensity": 27, "raman_active": false, "kinetic_energy": "O 89%", "motion": "stretches Sb–O"}, {"frequency_cm-1": 536, "symmetry": "Ag", "relative_intensity": null, "raman_active": true, "kinetic_energy": "O 95%"}, {"frequency_cm-1": 543, "symmetry": "B3g", "relative_intensity": null, "raman_active": true, "kinetic_energy": "O 96%", "motion": "stretches Sb–O"}, {"frequency_cm-1": 564, "symmetry": "B2u (∥ b)", "relative_intensity": 31, "raman_active": false, "kinetic_energy": "O 87%", "motion": "stretches Sb–O"}, {"frequency_cm-1": 575, "symmetry": "B1u (∥ c)", "relative_intensity": 4, "raman_active": false, "kinetic_energy": "O 94%", "motion": "stretches Sb–O"}, {"frequency_cm-1": 598, "symmetry": "Ag", "relative_intensity": null, "raman_active": true, "kinetic_energy": "O 100%", "motion": "stretches Sb–O and Ti–O"}, {"frequency_cm-1": 599, "symmetry": "B3u (∥ a)", "relative_intensity": 97, "raman_active": false, "kinetic_energy": "O 93%", "motion": "stretches Sb–O"}, {"frequency_cm-1": 629, "symmetry": "B2g", "relative_intensity": null, "raman_active": true, "kinetic_energy": "O 94%", "motion": "stretches Sb–O"}, {"frequency_cm-1": 669, "symmetry": "Ag", "relative_intensity": null, "raman_active": true, "kinetic_energy": "O 98%", "motion": "stretches Sb–O"}, {"frequency_cm-1": 693, "symmetry": "B1u (∥ c)", "relative_intensity": 7, "raman_active": false, "kinetic_energy": "O 94%", "motion": "stretches Sb–O"}, {"frequency_cm-1": 779, "symmetry": "Ag", "relative_intensity": null, "raman_active": true, "kinetic_energy": "O 99%", "motion": "stretches Sb–O and Ti–O"}]}, "ground_state": {"method": "r²SCAN+U", "program": "dft", "energy_above_hull_meV_per_atom": 23, "magnetic_order": "antiferromagnetic"}, "notes_on_the_results": {"notes": ["The second strongest line, at 599 cm⁻¹, is 97% as strong as the strongest, so a small error could make them change places.", "The Born charges, as means over directions and each element's atoms, are 2.53 for Mn, 5.83 for Ti, 5.17 for Sb and −2.34 for O. A line's dipole needn't follow from the mean Born charges, since their principal values run from 2.00 to 3.01 for Mn, from 4.02 to 5.85 for Sb and from −4.29 to −1.29 for O."]}, "run_times": {"this_property": ["r²SCAN+U finite-difference Γ-point phonons with their ground state (24 atoms, 96 k-points, spin-polarised): 12 min on 16 vCPUs (AMD EPYC).", "r²SCAN+U single point with Berry-phase polarisation, 22 runs (24 atoms, 200 k-points, spin-polarised): 25 to 97 s each on 16 vCPUs, summing to 23 min.", "HSE06 single point (24 atoms, 36 k-points, spin-polarised): 67 s on 16 vCPUs (AMD EPYC).", "HSE06 DFPT permittivity and Born charges with their ground state (24 atoms, 36 k-points, further k-points of its own for the field's response, spin-polarised): 10 min on 32 vCPUs (AMD EPYC).", "Together these used 15 vCPU-hours."]}}